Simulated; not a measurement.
{"formula": "CaHfN2", "space_group": "R-3m", "property": "refractive index and optical absorption", "method": {"name": "r²SCAN by independent particles, moved to HSE06's gap, without excitons, local fields, phonons or spin–orbit coupling", "program": "dft", "known_error": "In our tests on 54 crystals with direct gaps over 1.2 eV, it missed the refractive index measured below the gap by 3% on average, while Abbe numbers were about a quarter too high, and absorption near the edge was often only half the measured."}, "notes": ["The onsets share the error of HSE06's gap. In our tests on 150 semiconductors to which it gave 1 to 4 eV, HSE06 missed the measured gap by 0.3 eV on average, and was up to about 1 eV too narrow in ionic ones.", "Coordinates of k are in the reciprocal axes of the conventional cell."], "caution": "Some of these results are doubtful; see the notes after them.", "values": {"refractive_index_at_long_wavelengths": 2.71, "electronic_permittivity": 7.33, "refractive_index_at_589_nm": 3.08, "refractive_index_at_589_nm_by_polarisation": {"across c": 3.13, "along c": 2.97}, "birefringence_at_long_wavelengths": 0.139, "birefringence_at_589_nm": 0.158, "abbe_number": null, "onset_of_direct_absorption_at_1_per_μm_eV": 2.33, "onset_above_band_gap_eV": 0.88, "onset_of_direct_absorption_at_10_per_μm_eV": 2.45, "direct_absorption_at_589_nm_per_μm": 0, "efficiency_of_an_ideal_solar_cell_0.5_μm_thick_by_direct_absorption_percent": 8.7}, "structure": {"cell": {"a": 3.279, "c": 16.746}, "sites": [["Ca", "3a", 0, 0, 0], ["Hf", "3b", 0, 0, 0.5], ["N", "6c", 0, 0, 0.2376]], "relaxed_in": "r²SCAN", "starting_structure": "a calculated one from the Materials Project"}, "ground_state": {"method": "r²SCAN", "program": "dft", "energy_above_hull_meV_per_atom": 0, "magnetic_order": "none"}, "notes_on_the_results": {"notes": ["Every transition is moved up by 0.67 eV, which makes the least direct gap 2.33 eV, as in HSE06. The band gap in HSE06 is 1.46 eV, and without phonons nothing is absorbed between the two.", "The transition across r²SCAN's least direct gap, at the zone-boundary point k = (0, 0.5, 1), is allowed: its Kane energy 2|p|²/m is 3.90 eV, as a mean over polarisations (4.0 across c and 3.6 along c). That is summed over the 2 transitions within about 0.03 eV of the lowest.", "Up to 9 eV, the mean ε₂, smoothed, has a peak of 6.8 at 4.7 eV.", "The mean index rises by 0.4009 from 656 to 486 nm, for an Abbe number of 5.2, which doesn't count, since the crystal absorbs at or near those wavelengths.", "Sunlight (AM1.5G) offers 30.6 mA/cm² above the band gap of 1.46 eV, of which a film 500 nm thick on a mirror, with no reflection at its front, absorbs 8.4 by direct transitions. With only the radiative loss of a perfect absorber with that gap, a film's efficiency would be 8.7%. With so indirect a gap a real film also absorbs with a phonon's help, as silicon does, and could be far more efficient.", "Spin–orbit coupling, which is left out, narrows the least direct gap by 0.11 eV, and may move the onsets by as much.", "The remaining notes are on the crystal's structure and ground state.", "At its size, the gap in r²SCAN is typically 20 to 40% too narrow, by our tests, and can be under half the real one."]}, "run_times": {"this_property": ["HSE06 single point (4 atoms, 256 k-points): 7 s on 16 vCPUs (AMD EPYC).", "r²SCAN single point with independent-particle optics, 2 runs (4 atoms, 784 k-points): 5 s (1 k-point for the optics, 17 empty bands) and 47 s (23 empty bands) on 4 vCPUs (AMD EPYC 9R45).", "Together these used 5.3 vCPU-minutes."]}}